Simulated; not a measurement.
{"formula": "BaIn2Se4", "space_group": "Fddd", "property": "point defect", "of": {"defect": "interstitial Se"}, "method": {"name": "HSE06 supercell at one k-point, with the atoms held where r²SCAN+rVV10 left them after a search in PBEsol, and corrected for its size", "program": "VASP 6.6.1, with our DFT code for the band gap and the permittivities, and pydefect 0.10.1 for the correction"}, "notes": ["Charges from +2 to −2 were calculated, in a supercell of 56 atoms whose images lie 13.2 Å apart. There, at one mean-value k-point, away from Γ, VASP relaxed 16 defect structures with PBEsol, and then, with r²SCAN+rVV10, the best at each charge that the defect held. A relaxation stops, often at its first step in the second functional, once it is predicted to gain under 4 meV more in the first or 8 meV in the second, and that gain is counted. One that runs out of steps may have up to 50 meV left. The size correction (after Kumagai and Oba) uses a static permittivity of 8.0 to 10.6 by axis.", "Only its likeliest places were calculated, so a lower one may have been missed. Only the nearest neighbours are listed, so longer bonds may be left out.", "The remaining notes are on the crystal's structure and ground state.", "The gap in r²SCAN+rVV10 is typically 20 to 30% too narrow, by our tests."], "caution": "Some of these results are doubtful; see the notes after them.", "structure": {"origin_choice": 2, "cell": {"a": 13.639, "b": 22.529, "c": 22.768}, "sites": [["Ba", "8a", 0.125, 0.125, 0.125], ["Ba", "8b", 0.125, 0.125, 0.625], ["Ba", "16g", 0.125, 0.125, 0.3726], ["In", "32h", 0.0868, 0.3043, 0.2498], ["In", "32h", 0.1245, 0.2613, 0.7507], ["Se", "32h", 0.001, 0.25, 0.3372], ["Se", "32h", 0.0014, 0.2504, 0.6633], ["Se", "32h", 0.0043, 0.0927, 0.2488], ["Se", "32h", 0.0166, 0.0853, 0.7512]], "relaxed_in": "r²SCAN+rVV10", "starting_structure": "a calculated one from the Materials Project"}, "values": {"host_band_gap_eV": 2.67, "stable_charges": [2, 0, -2], "further_charges_may_be_stable": true, "transition_levels": [{"charges": "+2/0", "above_valence_band_eV": 0.51, "below_conduction_band_eV": 2.16}, {"charges": "0/-2", "above_valence_band_eV": 1.92, "below_conduction_band_eV": 0.75}]}, "ground_state": {"method": "r²SCAN+rVV10", "program": "our DFT code", "energy_above_hull_meV_per_atom": 0, "magnetic_order": "none"}, "notes_on_the_results": {"notes": ["VASP then ran HSE06 on five of the defect's structures and on the perfect cell, with the atoms held. Those are the states that were stable in r²SCAN or might become so, and the hybrid hasn't tested any other charge. The valence-band top is the perfect cell's highest level, moved by r²SCAN's step from its k-point to the true top, and the gap of 2.7 eV is HSE06's by our DFT code.", "As the Fermi level rises through the gap, the defect's charge goes from +2 to 0, then −2. (+2/0) lies 0.51 eV above the valence-band top and 2.16 eV below the conduction-band bottom. It takes more than one electron at once, but there the charge +1 lies 0.02 eV higher, so near that a negative U isn't shown. (0/−2) lies 1.92 eV above the valence-band top and 0.75 eV below the conduction-band bottom. It takes more than one electron at once (negative U), and there the charge −1 lies 0.36 eV higher.", "Counting from the valence-band top, the study from r²SCAN+rVV10's energies, in the same gap, has (+2/+1) at 0.34 eV; (+1/0) at 0.50 eV; (0/−2) at 1.73 eV.", "At a charge of −2, it has 2 In at 2.70 Å and 2 Ba at 3.24 Å. At a charge of 0, it has 1 Se at 2.35 Å and 1 In at 2.61 Å, and one Se atom has moved 1.3 Å away from it. At a charge of +2, it has 2 Se at 2.39 Å and 1 In at 2.89 Å, and one In atom has moved 0.9 Å away from it.", "HSE06 often makes so wide a gap too narrow, by a few tenths of an eV or, in the widest, by over 2 eV, so levels may lie further from one edge or both than is given, and one just inside the true gap may be missed."], "on_the_method": {"known_error": "This sort of defect wasn't checked systematically, but donors' levels deeper than 0.1 eV were 0.3 eV from measured ones on average, and anion vacancies' 0.5 eV."}}, "run_times": {"this_property": ["Our DFT code, r²SCAN single point, 2 runs (56 atoms): 13 s (9 k-points) and 30 s (3×3×3 k-mesh) on 16 vCPUs (AMD EPYC).", "Our DFT code, r²SCAN single point with band energies, 3 runs (56 atoms): from 22 s (9 k-points, bands at 4 k-points) to 35 s (3×3×3 k-mesh, bands at 4 k-points) on 16 vCPUs (AMD EPYC), summing to 90 s.", "Our DFT code, HSE06 single point (56 atoms, 3 k-points): 6.6 min on 32 vCPUs (AMD EPYC).", "Our DFT code, r²SCAN DFPT Γ-point phonons, permittivity and Born charges with their ground state (56 atoms, 2×2×2 k-mesh, further k-points of its own for the field's response): 9.4 min on 16 vCPUs (AMD EPYC).", "pydefect, finite-size charge corrections, 19 runs: 2 to 3 s each on 4 vCPUs (AMD EPYC), summing to 43 s.", "Its runs, timed or not, include those on the perfect crystal, and the semilocal search for the defect's structures."]}}